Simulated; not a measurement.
{"what": "Modifying a surface, as before an etch: added HCl, on Ge(111), with one H on each top Ge atom", "coverage": "4 HCl molecules in the cell, which is 3.2 per nm², or 4/9 for each (1×1) cell of the unreconstructed face", "series": "The coverage changes, through 1, 2, 3, 4 and 6 in the cell.", "method": "Plane-wave PAW DFT in our DFT code, with a smooth cutoff centred on 570 eV, a Γ-centred 3×3 mesh, a dipole correction, and Gaussian smearing of 0.02 eV, extrapolated to zero. Slabs and gases were relaxed in r²SCAN+rVV10. RPBE, rev-vdW-DF2 and HSE06 are single points on the r²SCAN+rVV10 structures and lattice, and of those only rev-vdW-DF2 has dispersion. The cell keeps the untreated lattice, so a modified layer can be strained. Energies have no zero-point, thermal or spin–orbit terms, and none is a barrier. Each slab's energy had a search for lower electronic states, spin-polarised ones included (a lighter one in HSE06). Each gas is the lowest of a few shapes, in each functional's own lowest spin, which needn't be the measured ground state.", "starting_surface": "Ge₅₄H₁₈, over 124.7 Å². The slab was cut from the bulk crystal, with 3 bilayers and an H-capped back. The lowest bilayer and its H are held.", "search": "Basin hopping with short anneals, on the learned potentials PET-MAD-XS and PET-MAD-S (1.6), which have no spin, tried 7,533 structures, with the added atoms on the surface, in its bonds and beneath it. From the lowest, 400 more were tried on another learned potential. The lowest structures on like materials, at a neighbouring coverage (after a further search) and with other added elements were also tried here, first on a learned potential. The surface's own atoms could move, but none was added or lost. A structure didn't count if a molecule had come off (but for a hydride that hydrogen bonds hold), if two like added atoms had bonded, if one lay among the held atoms, or if it stood over 6 Å above the starting top. DFT calculated 20 of them and relaxed 20, with PET-MAD-S choosing the optimiser's steps. The lowest in this cell needn't be the real surface's form, nor one that it can reach.", "known_errors": "This kind's check against measurements passed for structures, and missed for energies and levels. In r²SCAN+rVV10, 25 bond lengths of adatoms on metals, Si and Ge were off by a mean 1.3% (0.03 Å), and the commonest site was right in all 30 layers, though for I on Ni(100) the lowest structure was a rebuilt one, and not the measured overlayer. It overbound H, O, Cl and I on metals by a mean 12% of the bond to the free atom (0.41 eV in 14 cases, against a mark of 8%), and by 28% in the four with a halogen. On those 14, rev-vdW-DF2 erred by 12% and RPBE by 5%. They take the lowest calculated coverage, which can be below the measured one. In r²SCAN+rVV10, eight changes of a work function, ionisation energy or electron affinity were off by a mean 38% (0.51 eV, against a mark of 25%), and 11 of 12 measured signs were right. The largest error was 87% (2.6 eV), for O on diamond, where the search found a rebuilt layer that the real surface needn't have. No binding energy was checked on a semiconductor. Against nine measured enthalpies of reactions among main-group gases, the bare electronic energies were off by a mean 2% (0.16 eV) in r²SCAN+rVV10, 8% in RPBE, 5% in rev-vdW-DF2 and 2% in HSE06. Against four of tungsten's fluorides, which also lack spin–orbit coupling, r²SCAN+rVV10 overbound by a mean 7% (0.9 eV). Removal energies haven't been checked against measurements, and aren't etch rates. They can jump by several eV between coverages, with how well the hole heals. Of about 1,600 whose remaining atoms another calculation also reached, a fifth were over 10% lower with the rest in its lowest known form. RPBE's removal energies can be far below the others'. In one test each on Si, TiN and HfO₂, relaxing the slabs in RPBE at its own volume raised them by 1, 5 and 19% (up to 0.65 eV), which closed under a fifth of that difference. A second search, twice as hard and from another seed, ended over 0.05 eV a cell above or below the first in 3 of 78 plain overlayers, and in 33 of 76 rebuilt layers. Those 33 differed by a median 3% of the mean reaction energy (0.04 eV), and four by over 10%. On the same structures and one k-point, VASP differed from our DFT code by a mean 0.7% in both 173 reaction energies (0.01 eV) and 100 removal energies (0.03 eV). Lower structures can still have been missed. A rebuilt layer's shift of levels depends on the structure that its search ended in, which all the methods share. In 76 such layers a second search moved it by a mean 22% (0.24 eV) in r²SCAN+rVV10, and by up to 2 eV, with a change of sign. It moved 78 plain overlayers' shifts by a mean 4%, and seven of those by 0.05 to 0.5 eV.", "lowest_structure_in_r²SCAN+rVV10": "Back bonds broken in the cell: 4. Added atoms that lie beneath a neighbour: 1. Atoms other than H, N, O, S and halogens that lie over 1.2 Å from the starting places that they best match: 2 Ge (up to 4.3 Å; 2 lifted by over 1.5 Å, and at most 3.7). Still whole: 0 of the 4 HCl.", "reaction_energies_eV (negative is downhill)": [{"reaction": "HCl(g) → HCl(surface, split or whole)", "mean_from_the_starting_surface": {"r²SCAN+rVV10": -0.28, "RPBE": 0.03, "rev-vdW-DF2": -0.25, "HSE06": -0.09}, "methods_on_its_sign": "too near zero to tell", "mean_from_3_to_4_in_the_cell": {"r²SCAN+rVV10": -0.35, "RPBE": -0.18, "rev-vdW-DF2": -0.31, "HSE06": -0.23}}], "taking_off_an_atom": {"about": "The energy to take one atom of the surface into the gas, alone or with ligands from within 5 Å. PET-MAD-S ranked up to 12 unlike atoms that have enough within that reach, mostly with only their own and the nearest others, and DFT relaxed what the easiest of those left behind. That had no further search, so each value is an upper bound on its reaction's energy in this cell. A lone atom was taken from a modified site. Bonds and moves are net changes, since a like atom can drop into the hole. Only these products were tried.", "from_this_surface": [{"leaves_as": "GeH₂Cl(g)", "its_unpaired_electrons_in_r²SCAN+rVV10": 1, "energy_eV": {"r²SCAN+rVV10": 3.06, "RPBE": 2.32, "rev-vdW-DF2": 2.97, "HSE06": 2.76}, "methods_on_the_sign": "they agree", "bonds_cut": {"Ge–Ge": 1}, "its_ligands": "It had 3 of its 3 ligands already.", "atoms_tried": 9, "largest_move_of_the_rest_Å": 0.38}, {"leaves_as": "GeCl₂(g)", "its_unpaired_electrons_in_r²SCAN+rVV10": 0, "energy_eV": {"r²SCAN+rVV10": 3.47, "RPBE": 1.47, "rev-vdW-DF2": 2.54, "HSE06": 2.9}, "methods_on_the_sign": "they agree", "bonds_cut": {"Ge–Ge": 3, "Ge–Cl": 1}, "net_bonds_gained_by_the_rest": {"Ge–Ge": 1}, "its_ligands": "It had 1 of its 2 ligands, and took 1 from other atoms.", "atoms_tried": 8, "largest_move_of_the_rest_Å": 2.69, "doubts": ["Some of these results are doubtful; see the notes after them."], "notes_on_the_results": {"doubts": ["It has little or no gap in r²SCAN+rVV10, and the mesh was chosen for a slab with one."]}}, {"leaves_as": "GeCl₄(g)", "its_unpaired_electrons_in_r²SCAN+rVV10": 0, "energy_eV": {"r²SCAN+rVV10": 3.14, "RPBE": 1.85, "rev-vdW-DF2": 2.79, "HSE06": 2.56}, "methods_on_the_sign": "they agree", "bonds_cut": {"Ge–Ge": 1, "Ge–H": 2, "Ge–Cl": 3}, "net_bonds_gained_by_the_rest": {"Ge–H": 2}, "its_ligands": "It had 1 of its 4 ligands, and took 3 from other atoms.", "atoms_tried": 2, "largest_move_of_the_rest_Å": 6.85, "doubts": ["Some of these results are doubtful; see the notes after them."], "with_the_rest_in_its_lowest_known_form": {"about": "Another calculation reached a lower structure of the remaining atoms, by taking GeH₂ off the surface with added H (6 in the cell). Getting there from this one may take several hops, which weren't calculated.", "energy_eV": {"r²SCAN+rVV10": 0.71, "RPBE": 0.13, "rev-vdW-DF2": 0.87, "HSE06": 0.2}}, "notes_on_the_results": {"doubts": ["It has little or no gap in r²SCAN+rVV10, and the mesh was chosen for a slab with one."]}}], "from_the_starting_surface": [{"leaves_as": "GeH(g)", "its_unpaired_electrons_in_r²SCAN+rVV10": 1, "energy_eV": {"r²SCAN+rVV10": 5.63, "RPBE": 4.2, "rev-vdW-DF2": 4.74, "HSE06": 5.51}, "methods_on_the_sign": "they agree", "bonds_cut": {"Ge–Ge": 3}, "its_ligands": "It had 1 of its 1 ligand already.", "atoms_tried": 2, "largest_move_of_the_rest_Å": 0.19, "doubts": ["Some of these results are doubtful; see the notes after them."], "notes_on_the_results": {"doubts": ["It has little or no gap in r²SCAN+rVV10, and the mesh was chosen for a slab with one."]}}]}, "the_modified_layer": {"about": "All in r²SCAN+rVV10, as means over each group. For the surface's own atoms, two numbers are the values before and after the modification. Bonds are judged by distance. A back bond joins two of the starting surface's atoms, other than H and terminal groups, and counts as broken once it's 25% longer or another atom has gone into it. ICOHP (more negative for a stronger covalent bond, and not a bond energy) and the bond order ICOBI come from our DFT code's own, still provisional projection, and compare only between bonds of the same elements. Bader's charges are left out where their basins are in doubt. Löwdin's depend on the projection, and show only trends.", "added_atoms": [{"atoms": "3 Cl, bonded to 1 Ge", "height_over_those_Å": 2.17, "Bader_charge_e": -0.57, "Löwdin_charge_e": -0.27, "Cl–Ge": {"length_Å": 2.197, "ICOHP_eV": -5.87, "ICOBI": 0.84}}, {"atoms": "1 Cl, bonded to 1 Ge, with at least one of those over 0.6 Å above it", "height_over_those_Å": -1.5, "Bader_charge_e": -0.59, "Löwdin_charge_e": -0.29, "Cl–Ge": {"length_Å": 2.18, "ICOHP_eV": -5.99, "ICOBI": 0.86}}, {"atoms": "4 H, bonded to 1 Ge", "height_over_those_Å": 0.87, "Bader_charge_e": -0.29, "Löwdin_charge_e": -0.02, "H–Ge": {"length_Å": 1.529, "ICOHP_eV": -6.09, "ICOBI": 0.93}}], "lowest_and_highest_added_atom_over_the_starting_top_Å": [-3.3, 3.09], "mean_distance_to_the_nearest_like_added_atom_Å": {"H": 3.67, "Cl": 4.25}, "the_surface's_atoms": [{"atoms": "3 Ge, bonded to 1 Cl of the added atoms", "rise_Å": 0.01, "Bader_charge_e": [0.31, 0.56], "change_of_Löwdin_charge_e": 0.24, "back_bonds_an_atom": {"before": 3.0, "kept": 2.7, "broken": 0.3}, "kept_back_bonds": {"to": "Ge", "length_Å": [2.438, 2.431], "ICOHP_eV": [-5.29, -5.34], "ICOBI": [0.904, 0.883]}}, {"atoms": "1 lifted Ge, bonded to 1 Cl and 1 H of the added atoms", "rise_Å": 3.72, "Bader_charge_e": [0.31, 1.13], "change_of_Löwdin_charge_e": 0.42, "back_bonds_an_atom": {"before": 3.0, "kept": 1.0, "broken": 2.0}, "kept_back_bonds": {"to": "Ge", "length_Å": [2.438, 2.421], "ICOHP_eV": [-5.29, -5.35], "ICOBI": [0.904, 0.927]}}, {"atoms": "2 Ge, bonded to 1 H of the added atoms", "rise_Å": -0.04, "Bader_charge_e": [0.0, 0.3], "change_of_Löwdin_charge_e": 0.06, "back_bonds_an_atom": {"before": 4.0, "kept": 3.0, "broken": 1.0}, "kept_back_bonds": {"to": "Ge", "length_Å": [2.444, 2.43], "ICOHP_eV": [-5.28, -5.35], "ICOBI": [0.898, 0.906]}}, {"atoms": "1 lifted Ge, bonded to 1 H of the added atoms", "rise_Å": 3.43, "Bader_charge_e": [0.0, 0.68], "change_of_Löwdin_charge_e": 0.15, "back_bonds_an_atom": {"before": 4.0, "kept": 2.0, "broken": 2.0}, "kept_back_bonds": {"to": "Ge", "length_Å": [2.438, 2.422], "ICOHP_eV": [-5.29, -5.37], "ICOBI": [0.904, 0.935]}}], "broken_back_bonds_in_the_cell": 4}, "levels_eV": {"about": "The edges are the highest filled and lowest empty levels on the mesh, from the vacuum over the top face. The whole slab's are often states of its untreated back, so the upper half's take only levels with a third or more of their weight above about the starting slab's middle, and can jump by 1 eV or more as a level crosses that share. They are a thin slab's, which may be surface states, and aren't the bulk's ionisation energy or electron affinity.", "edges": {"r²SCAN+rVV10": {"before": {"whole_slab": [-4.54, -3.73], "upper_half": [-4.54, -3.73]}, "after": {"whole_slab": [-5.11, -4.18], "upper_half": [-5.11, -4.18]}}, "HSE06": {"before": {"whole_slab": [-4.7, -3.52], "upper_half": [-4.7, -3.52]}, "after": {"whole_slab": [-5.31, -4.0], "upper_half": [-5.31, -4.0]}}}, "rise_of_the_vacuum_level_over_the_held_atoms'_potential": {"r²SCAN+rVV10": 0.53, "RPBE": 0.51, "rev-vdW-DF2": 0.49, "HSE06": 0.56}}, "other_structures": {"others_that_r²SCAN+rVV10_relaxed_to_within_0.01_to_0.2_eV_a_cell": 5}, "structure": {"about": "Relaxed in r²SCAN+rVV10, in Cartesian Å, and without its 27 deepest atoms.", "cell": [[12.0, 0.0, 0.0], [-6.0, 10.392, 0.0], [0.0, 0.0, 30.0]], "added": ["H 2.04 1.25 15.47", "H -0.97 9.03 13.98", "Cl 2.03 4.29 13.10", "Cl 0.59 0.38 13.05", "Cl -3.92 6.91 12.96", "Cl 2.05 10.39 12.96", "H 11.26 0.54 10.54", "H 1.92 1.18 9.08"], "others": ["H -4.30 9.16 15.27", "Ge 2.13 0.04 14.55", "H 5.09 1.12 13.88", "Ge -1.70 10.27 13.48", "H -2.00 3.48 12.41", "H 6.01 3.47 12.41", "H 4.06 6.95 12.40", "H 0.02 6.92 12.39", "H 1.98 2.15 11.08", "Ge -1.88 10.26 11.06", "Ge 2.00 3.67 11.00", "Ge -1.99 3.49 10.88", "Ge 6.00 3.44 10.87", "Ge 4.06 6.94 10.87", "Ge 0.04 6.91 10.86", "Ge 8.03 0.00 10.76", "Ge -3.94 6.88 10.75", "H 2.80 0.55 10.70", "H 6.21 9.45 10.55", "Ge 5.97 1.14 10.08", "Ge 4.04 4.64 10.07", "Ge 2.04 8.06 10.06", "Ge -1.93 8.06 10.06", "Ge -0.01 4.63 10.06", "Ge 8.01 4.56 10.05", "Ge 6.06 8.02 10.03", "Ge 9.99 1.23 10.03", "Ge 5.98 1.15 7.63", "Ge 4.00 4.62 7.62", "Ge 2.01 8.08 7.62", "Ge -1.99 8.09 7.62", "Ge 0.01 4.62 7.61", "Ge 8.00 4.61 7.61", "Ge 6.01 8.07 7.60", "Ge 9.99 1.16 7.60", "Ge 1.97 1.16 7.54", "Ge -2.00 5.78 6.80", "Ge 3.99 2.31 6.80", "Ge 4.01 9.24 6.80", "Ge 2.01 5.77 6.80", "Ge 0.01 9.24 6.80", "Ge 7.99 2.30 6.79", "Ge 6.00 5.77 6.79", "Ge -3.99 9.23 6.79", "Ge -0.02 2.33 6.78"]}, "run_times": ["r²SCAN+rVV10 relaxation of the starting surface in our DFT code, with other functionals' single points (72 atoms): 608 s on 16 vCPUs (AMD EPYC).", "r²SCAN+rVV10 relaxations of a gas in our DFT code, with other functionals' single points, 5 runs (2 to 5 atoms): 81 to 606 s each on 8 vCPUs (AMD EPYC, AMD EPYC 9755).", "relaxations with the treatment undone, on the learned potential PET-MAD-S (1.6): 19 s on 16 vCPUs (Intel Xeon 6975P-C).", "r²SCAN+rVV10 relaxations of the surfaces that products leave behind, in our DFT code, with other functionals' single points, 2 runs (70 to 75 atoms): 3,005 to 7,022 s each on 16 vCPUs (AMD EPYC).", "HSE06 single points in our DFT code, from r²SCAN+rVV10's states (70 atoms): 98 s on one H200.", "a look for atoms to remove, on the learned potential PET-MAD-S (1.6), 2 runs: 20 to 66 s each on 16 vCPUs (AMD EPYC 9755, Intel Xeon).", "basin hopping on the learned potentials PET-MAD-XS and PET-MAD-S (1.6), 3 runs (80 atoms): 1,279 to 1,349 s each on 16 vCPUs (AMD EPYC, Intel Xeon).", "random changes to structures, with no calculation, 2 runs: 4 to 7 s each on 4 vCPUs (AMD EPYC, Intel Xeon).", "relaxations with a learned potential, and not DFT, 7 runs (80 atoms): 1 to 24 s each on one shared H100.", "r²SCAN+rVV10 relaxations of a coverage's candidates in our DFT code, with other functionals' single points (80 atoms): 5,513 s on 16 vCPUs (Intel Xeon).", "HSE06 single points in our DFT code, from r²SCAN+rVV10's states (80 atoms): 166 s on one H100."]}